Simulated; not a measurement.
{"formula": "ScIr2Si2", "space_group": "P4/nmm", "property": "plasma frequency and Fermi velocity", "method": {"name": "r²SCAN", "program": "The DFT code and BoltzTraP2 26.3.1", "known_error": "In our tests on 28 metals, its plasma frequencies missed the measured ones by 13% in the median and were mostly too high, most of all in the magnets Fe and FeSn, at 1.7 and 2.6 times the measured."}, "notes": ["BoltzTraP2 interpolated the bands from 315 irreducible k-points. The sums over the Fermi surface are at 300 K, without spin–orbit coupling. The plasma frequency is Drude's, unscreened. All electrons are taken to have one mean free path λ, which isn't calculated. Correlations that make electrons heavier are left out."], "structure": {"origin_choice": 2, "cell": {"a": 4.019, "c": 9.784}, "sites": [["Sc", "2c", 0.25, 0.25, 0.2515], ["Ir", "2a", 0.75, 0.25, 0], ["Ir", "2c", 0.25, 0.25, 0.6323], ["Si", "2b", 0.75, 0.25, 0.5], ["Si", "2c", 0.25, 0.25, 0.8683]], "relaxed_in": "r²SCAN", "starting_structure": "a calculated one from the Alexandria database"}, "values": {"plasma_frequency_eV": 3.91, "rms_fermi_velocity_1e5_m_per_s": 4.72, "resistivity_times_mean_free_path_1e-16_ohm_m2": 16.0, "lowest_plasma_frequency_eV": 2.32, "highest_plasma_frequency_eV": 4.5, "resistivity_times_mean_free_path_along_best_axis_1e-16_ohm_m2": 12.3, "resistivity_times_mean_free_path_along_worst_axis_1e-16_ohm_m2": 41.5}, "ground_state": {"method": "r²SCAN", "program": "dft", "energy_above_hull_meV_per_atom": 26, "magnetic_order": "none"}, "notes_on_the_results": {"notes": ["The plasma frequency is 4.50 eV in the ab plane and 2.32 along c, with a root mean square of 3.91. On their own k-mesh, these sums have 0.41 states per eV and atom at the Fermi level.", "The resistivity times λ is 12.3 × 10⁻¹⁶ Ω m² in the ab plane and 41.5 along c, with a harmonic mean of 16.0.", "The remaining notes are on the crystal's structure and ground state.", "The crystal lies 26 meV per atom above another structure of this formula, one built by analogy with a form of YIr₂Si₂, in space group I4/mmm."]}, "run_times": {"this_property": ["r²SCAN single point with band energies (10 atoms, 294 k-points, bands at 60 k-points): 15 s on 4 vCPUs (Intel Xeon).", "r²SCAN single point with band energies, 4 runs (10 atoms, 294 k-points): from 8 s (bands at 315 k-points) to 22 s (bands at 320 k-points) on 16 vCPUs, summing to 49 s.", "BoltzTraP2, band interpolation and Boltzmann transport, 3 runs (10 atoms): from 3 s (6 bands, 60 irreducible k-points) to 4 s (7 bands, 315 irreducible k-points) on 4 vCPUs (AMD EPYC), summing to 10 s.", "Together these used 15 vCPU-minutes."]}}